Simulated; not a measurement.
{"formula": "Ca3(BO3)2", "space_group": "R-3c", "property": "Seebeck coefficient against doping and temperature", "of": {"carriers": "electrons"}, "method": {"name": "Boltzmann equation at a constant relaxation time, on r²SCAN's bands with spin–orbit coupling", "program": "The DFT code and BoltzTraP2 26.3.1"}, "notes": ["BoltzTraP2 interpolated the bands from 119 k-points that symmetry leaves distinct, and misses further points near the edges by about 1 meV.", "Each mass is that of one parabolic band with as many electrons and the same conductivity or Seebeck coefficient.", "The values without an axis are for grains of all orientations side by side.", "While one sign of carrier conducts, the coefficient depends on how the relaxation time changes with energy, and not on its length. The second set of values has scattering in proportion to the density of states, which in doped crystals missed measurements by more, nearly always falling short, and sometimes had the wrong sign.", "The highest power factor is sought among the dopings of 10¹⁷ to 10²¹ per cm³ that give the coefficient the carriers' own sign, and leave the Fermi level within 0.5 eV of the gap.", "Doping only moves the Fermi level in the static crystal's bands, which is crude at 10²¹ per cm³. Phonon drag and polarons are left out, and whether the crystal can be so doped or so heated isn't calculated.", "The remaining notes are on the crystal's structure and ground state.", "The gap in r²SCAN is typically 20 to 30% too narrow, by our tests."], "caution": "Some of these results are doubtful; see the notes after them.", "values": {"net_doping_per_cm3": [1e+18, 1e+19, 1e+20, 1e+21], "seebeck_coefficient_microvolt_per_K": {"300 K": [-416, -224, -75, null], "600 K": [-507, -311, -134, null], "900 K": [-562, -365, -180, -66]}, "seebeck_coefficient_with_scattering_by_density_of_states_microvolt_per_K": {"300 K": [-366, -180, -47, null], "600 K": [-456, -261, -93, null], "900 K": [-507, -311, -129, 9]}, "seebeck_coefficient_by_axis_microvolt_per_K": {"a": {"300 K": [-415, -224, -74, null], "600 K": [-505, -310, -133, null], "900 K": [-559, -362, -177, -55]}, "c": {"300 K": [-417, -225, -75, null], "600 K": [-508, -312, -136, null], "900 K": [-565, -368, -184, -75]}}, "conductivity_over_relaxation_time_1e18_per_ohm_m_s": {"300 K": [0.052, 0.52, 5.0, null], "600 K": [0.05, 0.5, 4.8, null], "900 K": [0.048, 0.48, 4.6, 31]}, "conductivity_over_relaxation_time_by_axis_1e18_per_ohm_m_s": {"a": {"300 K": [0.042, 0.41, 3.9, null], "600 K": [0.04, 0.4, 3.8, null], "900 K": [0.037, 0.37, 3.6, 22]}, "c": {"300 K": [0.073, 0.73, 7.1, null], "600 K": [0.071, 0.71, 6.9, null], "900 K": [0.068, 0.68, 6.6, 49]}}, "fermi_level_above_the_conduction_band_bottom_eV": {"300 K": [-0.06, 0.01, 0.13, null], "600 K": [-0.17, -0.05, 0.12, null], "900 K": [-0.31, -0.13, 0.09, 0.47]}, "conductivity_mass_in_electron_masses": {"300 K": [0.54, 0.54, 0.57, null], "600 K": [0.56, 0.56, 0.59, null], "900 K": [0.59, 0.59, 0.62, 0.91]}, "seebeck_mass_in_electron_masses": {"300 K": [0.55, 0.55, 0.56, null], "600 K": [0.55, 0.55, 0.56, null], "900 K": [0.57, 0.57, 0.58, 0.75]}, "highest_power_factor_over_relaxation_time_1e10_W_per_m_K2_s": {"300 K": 3.2, "600 K": 8.6, "900 K": 16}, "doping_at_that_power_factor_per_cm3": {"300 K": 4e+19, "600 K": 1e+20, "900 K": 2e+20}, "seebeck_coefficient_at_that_power_factor_microvolt_per_K": {"300 K": -130, "600 K": -137, "900 K": -132}, "gap_of_these_bands_eV": 5.67}, "structure": {"cell": {"a": 8.624, "c": 11.773}, "sites": [["Ca", "18e", 0.3586, 0, 0.25], ["B", "12c", 0, 0, 0.1174], ["O", "36f", 0.0129, 0.1663, 0.385]], "relaxed_in": "r²SCAN", "starting_structure": "a measured one from the Crystallography Open Database"}, "ground_state": {"method": "r²SCAN", "program": "dft", "energy_above_hull_meV_per_atom": 0, "magnetic_order": "none"}, "notes_on_the_results": {"notes": ["The bands have a gap of 5.67 eV, against a gap of 5.67 eV without spin–orbit coupling.", "Within 0.3 eV of their bottom, the conduction bands have minima at Γ (one valley).", "A null Seebeck coefficient at one doping is where the Fermi level would lie over 0.5 eV beyond the gap, which wasn't calculated.", "The remaining notes are on the crystal's structure and ground state.", "Learned potentials relaxed some other structures of this formula and put them higher, and DFT didn't calculate them, so one may still be lower."], "on_the_method": {"known_error": "In our only tests with gaps over 1 eV in r²SCAN, on three oxides and TiCoSb, whose gaps reach 2.2 eV, it fell short of all 14 measured coefficients, typically by a third."}}, "run_times": {"this_property": ["r²SCAN+SOC single point with band energies, 3 runs (22 atoms, 50 k-points): from 14 s (bands at 26 k-points) to 59 s (bands at 101 k-points) on 16 vCPUs (AMD EPYC), summing to 89 s.", "BoltzTraP2, band interpolation and Boltzmann transport (22 atoms, 17 bands, 119 irreducible k-points): 5 s on 4 vCPUs (AMD EPYC).", "BoltzTraP2, band interpolation and search for valleys (22 atoms, 17 bands, 119 irreducible k-points): 3 s on 4 vCPUs (AMD EPYC).", "Together these used 24 vCPU-minutes."]}}